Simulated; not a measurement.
{"material": "amorphous Al₅₇Ca₄₃ oxide", "family": "silicate glasses and oxynitrides", "design": {"base": "Al", "second": "Ca", "second_percent": 43, "third": null, "third_percent": 0, "fourth": null, "fourth_percent": 0, "nitrogen": 0}, "nominal_atomic_percent": {"Al": 24.95, "Ca": 18.82, "O": 56.24}, "method": "One cell of this glass, which learned potentials quenched from the melt and DFT then relaxed. One cell's values scatter about the glass's. Springs kept the hot anions from pairing. So fast a quench leaves more disorder than a real glass has, and the composition may really crystallise or unmix. VASP then calculated the cells in r²SCAN+rVV10 at one k-point, without spin. A cell counts as relaxed if no force is over 0.15 eV/Å. A learned potential proposes how the ions follow a strain or a field, and directions in which it slides are pinned. That can leave one cell's modulus a fifth too high. The moduli are Voigt's averages, an upper bound. Neighbours are counted within 1.32 times the cation's usual distance to its three nearest anions, and their means are over the cations. The mean bond length averages each kind of bond's median. The formation energy is from the elements' crystals and molecules, whose runs had their own cutoff and k-meshes, with no correction. The electrons' responses are plain r²SCAN's. The spectrum is of independent electrons on a finer mesh, with the empty bands raised by HSE06's shift. Tauc's line is fitted where α is 30,000 to 200,000 per cm, and no gap is given where it ends well below the cells' lowest transitions. The index is at 633 nm, from ε∞ in a finite field, with that spectrum's dispersion.", "check_against_measurements": {"summary": "Against measurements on dense films and bulk glasses of oxides and oxynitrides, this method's mean error, and its root-mean-square error in a change, were: density 1% low and 5% (45 cases); Young's modulus 18% low and 21% (29 cases); index 1% high and 3% (34 cases); dielectric constant κ 3% low and 37% (76 cases); Tauc gap 13% low and 23% (31 cases, and 1 with no value). Over amorphous materials of all sorts, they were 1% high and 2% for 50 bond lengths, and 1% high and 13% for 53 coordination numbers. No formation energy or thermal conductivity was compared.", "properties": {"density": {"bar": "met", "least_change_taken_as_resolved": "12%"}, "Young's modulus": {"bar": "missed, with an error in a change of 21% (23% among films), against a bar of 11% and 64% for predicting no change", "least_change_taken_as_resolved": "26%"}, "refractive index": {"bar": "missed, with an error in a change of 4.1% among films, against a bar of 3.5% and 19% for predicting no change", "least_change_taken_as_resolved": "7%"}, "dielectric constant κ": {"bar": "missed, with an error in a change of 37% (45% among films), against a bar of 15% and 90% for predicting no change", "least_change_taken_as_resolved": "57%"}, "Tauc gap": {"bar": "missed, with an error in a change of 23%, against a bar of 9% and 39% for predicting no change", "least_change_taken_as_resolved": "26%"}, "mean bond length": {"bar": "missed, with an error in a change of 2.7% among films, against a bar of 2% and 22% for predicting no change", "least_change_taken_as_resolved": "4%"}, "mean coordination number": {"bar": "missed, with an error in a change of 13% (15% among films), against a bar of 10% and 69% for predicting no change", "least_change_taken_as_resolved": "17%"}}}, "atoms_in_the_cell": {"Al": 26, "Ca": 19, "O": 58}, "density_g_per_cm3": 2.906, "youngs_modulus_gpa": 90.435, "mean_coordination": 4.933, "mean_bond_length_angstrom": 2.103, "formation_energy_ev_per_atom": -3.268, "bulk_modulus_gpa": 67.083, "shear_modulus_gpa": 35.456, "failures": [], "structure_from_the_learned_potential": {"cubic_cell_side_angstrom": 11.125, "positions_angstrom": {"Al": [[5.896, 1.33, 10.615], [7.631, 3.497, 0.994], [8.72, 10.783, 9.226], [4.544, 4.099, 5.042], [4.672, 10.459, 1.871], [1.467, 4.696, 10.139], [8.767, 3.12, 6.713], [7.559, 6.965, 4.524], [0.5, 7.505, 9.514], [6.763, 9.944, 4.054], [10.98, 5.329, 8.001], [3.544, 1.859, 6.44], [7.296, 4.073, 3.814], [5.928, 3.11, 7.824], [6.089, 5.953, 7.488], [9.907, 10.414, 3.247], [4.996, 7.945, 8.77], [9.802, 7.504, 2.951], [6.962, 6.515, 1.674], [1.891, 1.36, 0.797], [3.305, 2.488, 9.353], [3.906, 10.473, 4.892], [10.11, 0.056, 6.311], [4.706, 7.538, 0.705], [9.876, 1.344, 0.386], [0.776, 6.546, 1.32]], "Ca": [[3.126, 5.124, 2.482], [0.472, 1.641, 8.464], [1.629, 1.746, 3.932], [5.159, 4.875, 10.597], [10.624, 3.898, 1.762], [2.067, 9.137, 2.813], [4.839, 1.978, 2.51], [11.011, 9.755, 0.142], [6.116, 10.982, 7.502], [8.583, 4.027, 9.375], [10.559, 5.122, 4.911], [4.645, 7.477, 5.168], [2.842, 5.245, 7.238], [8.61, 7.975, 7.265], [2.121, 9.606, 7.19], [3.12, 10.032, 10.415], [7.611, 9.763, 0.885], [8.495, 7.225, 10.471], [9.397, 1.95, 4.082]], "O": [[6.42, 4.713, 8.758], [2.957, 0.307, 5.987], [10.755, 8.974, 2.723], [6.138, 2.705, 0.619], [11.045, 7.424, 0.065], [0.344, 10.834, 7.285], [8.431, 10.42, 4.22], [1.729, 10.738, 1.098], [3.712, 5.557, 4.642], [0.102, 3.962, 9.251], [8.298, 3.685, 5.148], [5.078, 6.001, 1.549], [7.14, 0.297, 9.883], [6.513, 8.213, 3.936], [8.492, 7.582, 1.808], [1.453, 6.104, 9.064], [2.243, 7.098, 1.997], [2.775, 2.414, 1.926], [5.225, 1.771, 6.846], [11.125, 3.247, 3.79], [5.663, 3.548, 3.829], [2.622, 2.583, 7.742], [4.778, 0.359, 0.445], [4.504, 6.864, 7.423], [0.262, 1.986, 0.9], [2.337, 1.303, 10.169], [9.483, 0.106, 1.656], [8.215, 3.236, 2.587], [8.679, 10.437, 7.431], [9.273, 7.272, 4.65], [9.479, 4.568, 7.375], [4.463, 9.6, 8.499], [7.282, 5.736, 3.304], [3.104, 4.105, 9.959], [8.933, 9.321, 10.168], [3.724, 11.078, 3.241], [5.61, 10.325, 5.336], [6.749, 7.458, 8.574], [10.814, 0.143, 4.503], [6.278, 10.658, 2.516], [9.844, 1.791, 6.424], [8.941, 2.801, 0.109], [7.01, 6.547, 6.101], [10.783, 6.087, 2.636], [10.048, 0.609, 9.925], [5.072, 2.301, 9.351], [1.297, 9.031, 9.398], [5.219, 4.383, 6.669], [7.564, 5.198, 0.471], [0.795, 5.488, 6.547], [6.445, 7.866, 0.543], [4.003, 8.99, 1.33], [3.03, 8.962, 4.979], [7.61, 2.567, 7.879], [4.253, 7.209, 10.189], [3.316, 2.842, 5.013], [10.15, 6.891, 8.624], [1.192, 4.957, 0.7]]}}, "structure_relaxed_by_dft": {"cubic_cell_side_angstrom": 11.096, "positions_angstrom": {"Al": [[5.881, 1.33, 10.584], [7.616, 3.494, 0.988], [8.705, 10.756, 9.19], [4.538, 4.083, 5.027], [4.641, 10.446, 1.867], [1.467, 4.672, 10.121], [8.752, 3.105, 6.7], [7.534, 6.963, 4.513], [0.494, 7.482, 9.494], [6.742, 9.926, 4.038], [10.961, 5.314, 7.98], [3.54, 1.85, 6.422], [7.285, 4.065, 3.803], [5.924, 3.096, 7.808], [6.063, 5.936, 7.473], [9.886, 10.387, 3.228], [4.967, 7.921, 8.758], [9.778, 7.489, 2.947], [6.942, 6.515, 1.677], [1.888, 1.364, 0.79], [3.301, 2.483, 9.327], [3.889, 10.445, 4.888], [10.089, 0.043, 6.279], [4.676, 7.518, 0.719], [9.856, 1.344, 0.372], [0.781, 6.529, 1.326]], "Ca": [[3.106, 5.088, 2.484], [0.48, 1.623, 8.431], [1.633, 1.73, 3.9], [5.156, 4.871, 10.584], [10.591, 3.89, 1.768], [2.054, 9.114, 2.817], [4.835, 1.977, 2.491], [10.975, 9.725, 0.146], [6.097, 10.943, 7.488], [8.578, 4.035, 9.351], [10.533, 5.109, 4.907], [4.621, 7.446, 5.155], [2.834, 5.213, 7.213], [8.584, 7.945, 7.256], [2.12, 9.563, 7.176], [3.102, 10.005, 10.388], [7.573, 9.76, 0.86], [8.457, 7.209, 10.45], [9.377, 1.941, 4.069]], "O": [[6.406, 4.697, 8.74], [2.944, 0.297, 5.993], [10.739, 8.95, 2.705], [6.124, 2.703, 0.612], [11.014, 7.399, 0.073], [0.347, 10.789, 7.258], [8.412, 10.391, 4.201], [1.723, 10.718, 1.101], [3.7, 5.534, 4.627], [0.1, 3.941, 9.23], [8.272, 3.662, 5.138], [5.07, 5.989, 1.562], [7.131, 0.292, 9.876], [6.48, 8.196, 3.908], [8.469, 7.579, 1.802], [1.442, 6.079, 9.039], [2.253, 7.077, 1.998], [2.778, 2.423, 1.909], [5.226, 1.762, 6.817], [0.008, 3.237, 3.786], [5.653, 3.539, 3.809], [2.622, 2.595, 7.716], [4.75, 0.371, 0.438], [4.474, 6.843, 7.41], [0.261, 1.99, 0.905], [2.322, 1.299, 10.131], [9.459, 0.104, 1.637], [8.208, 3.231, 2.579], [8.657, 10.409, 7.398], [9.248, 7.274, 4.645], [9.467, 4.56, 7.336], [4.444, 9.581, 8.482], [7.277, 5.726, 3.298], [3.108, 4.096, 9.938], [8.912, 9.293, 10.128], [3.694, 11.06, 3.24], [5.593, 10.296, 5.326], [6.719, 7.435, 8.556], [10.797, 0.141, 4.485], [6.249, 10.655, 2.508], [9.831, 1.78, 6.407], [8.917, 2.793, 0.091], [6.977, 6.535, 6.083], [10.757, 6.071, 2.637], [10.036, 0.604, 9.887], [5.063, 2.285, 9.315], [1.291, 9.009, 9.38], [5.207, 4.368, 6.653], [7.548, 5.193, 0.472], [0.804, 5.484, 6.523], [6.414, 7.859, 0.538], [3.977, 8.976, 1.331], [3.017, 8.933, 4.967], [7.607, 2.553, 7.876], [4.224, 7.181, 10.174], [3.315, 2.824, 4.989], [10.115, 6.86, 8.614], [1.191, 4.938, 0.708]]}}, "run_times": ["melt and quench on the learned potential PET-MAD-S 1.6 (with VASP's single points, to correct its pressure), 6 runs (96 to 103 atoms): 3,314 to 5,915 s each on 4 vCPUs (AMD EPYC, Intel Xeon).", "r²SCAN+rVV10 relaxation in VASP, 6 runs (96 to 103 atoms): 323 to 555 s each on 16 vCPUs (AMD EPYC, Intel Xeon).", "r²SCAN response to a field in VASP, 4 runs (96 to 103 atoms): 1,334 to 1,666 s each on 16 vCPUs (AMD EPYC, Intel Xeon).", "r²SCAN+rVV10 force constants in VASP, 4 runs (96 to 103 atoms): 508 to 750 s each on 16 vCPUs (AMD EPYC).", "r²SCAN+rVV10 elastic constants in VASP, 6 runs (96 to 103 atoms): 757 to 1,427 s each on 16 vCPUs (AMD EPYC, Intel Xeon).", "HSE06 levels in VASP, 4 runs (96 to 103 atoms): 96 to 240 s each on 16 vCPUs (AMD EPYC, Intel Xeon).", "r²SCAN optical spectrum in VASP, 4 runs (96 to 103 atoms): 452 to 889 s each on 16 vCPUs (AMD EPYC, Intel Xeon)."]}